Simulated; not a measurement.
{"formula": "NaYF4", "space_group": "P4/mmm", "property": "orbital make-up of the electronic states", "method": {"name": "r²SCAN, with Löwdin's projections of the states", "program": "our DFT code", "known_error": "In our tests on 61 crystals, our DFT code and VASP agreed within 0.05 eV on a centre and 1 point on a share nine times in ten, but another choice of orbitals often changes a share by 10 to 60% of itself, and typically moves a centre by 0.1 eV, or by 0.3 for an early metal's d and 0.7 for a metal's p."}, "notes": ["Our DFT code projects the states on free atoms' orbitals, made orthogonal by Löwdin's method, and our own script averages over energy, so counts and shares are approximate.", "A shell's centre is the mean energy of the middle 80% of its filled states, over all its element's atoms, and its marks are the means around their 10% and 90% points. Its count includes its share of the bonds, so a formally empty shell has one too.", "What a shell has below the lowest energy that is counted, as in the 2s bands of N, O and F, is left out, so its count can be short.", "Energies are from the valence-band top, and states are counted down to −12 eV. A shell may have gaps between its marks, so its centre is a mean and needn't be a level. Weight in a distant band can pull a mark far out, and the centre too.", "The shares of the highest filled and the lowest empty state are means over any states that are degenerate with them. Those within 0.3 eV can differ, since a flatter band nearby can outweigh that state.", "The rest of the states lies in shells that aren't named, such as most elements' outer s, or in no orbital, as between the atoms. At the lowest empty state it is so large that the named shells are a poor description. Most metals' empty p shells aren't projected on, so their neighbours' counts and shares take in part of that weight.", "The d shell of Y is wide enough to take in part of the neighbours' states, so its weight in the filled states can be too high.", "The remaining notes are on the crystal's structure and ground state.", "The gap of a halide in r²SCAN is typically 25 to 35% too narrow, by our tests."], "values": {"filled_shells": {"Y 4d": {"electrons_per_atom": 0.9, "centre_eV": -2.4, "lower_mark_eV": -2.9, "upper_mark_eV": -1.4}, "F 2p": {"electrons_per_atom": 5.6, "centre_eV": -1.52, "lower_mark_eV": -2.7, "upper_mark_eV": -0.5}}, "shares_within_0.3_eV_of_the_valence_band_top_percent": {"F 2p": 100}, "shares_within_0.3_eV_of_the_conduction_band_bottom_percent": {"Y 4d": 79, "F 2p": 12, "the rest": 9}, "shares_of_the_highest_filled_state_percent": {"F 2p": 100}, "shares_of_the_lowest_empty_state_percent": {"Y 4d": 2, "the rest": 98}}, "structure": {"cell": {"a": 3.789, "c": 5.451}, "sites": [["Na", "1a", 0, 0, 0], ["Y", "1d", 0.5, 0.5, 0.5], ["F", "4i", 0, 0.5, 0.2675]], "relaxed_in": "r²SCAN", "starting_structure": "a calculated one from the Alexandria database"}, "ground_state": {"method": "r²SCAN", "program": "our DFT code", "energy_above_hull_meV_per_atom": 19, "magnetic_order": "none"}, "notes_on_the_results": {"notes": ["The remaining notes are on the crystal's structure and ground state.", "The crystal lies 19 meV per atom above another structure of this formula, one from the Materials Project in space group P1."]}, "run_times": {"this_property": ["Our DFT code, r²SCAN single point with density of states (6 atoms, 245 k-points, 2,250-point k-mesh for the density of states): 6 s on 4 vCPUs (AMD EPYC)."]}}